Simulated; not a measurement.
{"formula": "Bi2AsS2", "space_group": "C2/m", "property": "Seebeck coefficient against doping and temperature", "of": {"carriers": "electrons"}, "method": {"name": "Boltzmann equation at a constant relaxation time, on r²SCAN's bands with spin–orbit coupling and without rVV10", "program": "The DFT code and BoltzTraP2 26.3.1", "known_error": "In our tests on six undoped semimetals at 300 K, it had the wrong sign in four, and missed the measured coefficients by 9 to 177 μV/K. In later tests with the DFT code on ScAs and WSi₂, whose bands overlap by over 1 eV, it had the right signs, and missed their small coefficients by up to 7 μV/K. In our tests on 18 doped crystals with gaps under 1 eV in r²SCAN, it missed 76 measured coefficients by 24 μV/K in the median, and nine in ten by under 100. Our checks add no k-points between the lines that a note describes, so a value can occasionally be off by several times what they show, above all where many bands cross near an edge, as in a supercell."}, "notes": ["Each mass is that of one parabolic band with as many electrons and the same conductivity or Seebeck coefficient. Those are of the electrons alone, and count the undoped crystal's own among them.", "The values without an axis are for grains of all orientations side by side. In so low a symmetry the axes are the conductivity's principal ones, which are found anew at each doping and temperature.", "While one sign of carrier conducts, the coefficient depends on how the relaxation time changes with energy, and not on its length. The second set of values has scattering in proportion to the density of states, which in doped crystals missed measurements by more, nearly always falling short, and sometimes had the wrong sign.", "Doping only moves the Fermi level in the static crystal's bands, which is crude at 10²¹ per cm³. Phonon drag and polarons are left out, and whether the crystal can be so doped or so heated isn't calculated.", "The remaining notes are on the crystal's structure and ground state.", "Without spin–orbit coupling, the gap in r²SCAN+rVV10 of a compound of Pb, Bi or Po can be far wider than the real one, as it is in PbTe and Bi₂Te₃.", "With spin–orbit coupling a gap in r²SCAN+rVV10 is usually too narrow, so it needn't be nearer the real one than the gap without."], "caution": "Some of these results are doubtful; see the notes after them.", "structure": {"cell": {"a": 10.841, "b": 4.057, "c": 12.699, "beta": 112.94}, "sites": [["Bi", "4i", 0.087, 0, 0.3975], ["Bi", "4i", 0.2736, 0, 0.8331], ["As", "4i", 0.1152, 0, 0.0088], ["S", "4i", 0.3317, 0, 0.4211], ["S", "4i", 0.4737, 0, 0.7634]], "relaxed_in": "r²SCAN+rVV10", "starting_structure": "a calculated one, made by putting other elements into a structure from the Materials Project or the Crystallography Open Database and relaxing it with the learned potential PET-OMat"}, "values": {"net_doping_per_cm3": [1e+18, 1e+19, 1e+20, 1e+21], "seebeck_coefficient_microvolt_per_K": {"300 K": [-70, -198, -93, -28], "600 K": [-40, -88, -148, -56], "900 K": [-50, -69, -155, -81]}, "seebeck_coefficient_with_scattering_by_density_of_states_microvolt_per_K": {"300 K": [46, -88, -53, -14], "600 K": [38, 13, -82, -23], "900 K": [18, 10, -62, -34]}, "seebeck_coefficient_by_axis_microvolt_per_K": {"best conducting": {"300 K": [-155, -218, -101, -27], "600 K": [-133, -168, -162, -52], "900 K": [-146, -159, -186, -75]}, "second": {"300 K": [63, -150, -69, -33], "600 K": [104, 63, -102, -70], "900 K": [107, 94, -46, -102]}, "third": {"300 K": [-22, -172, -78, -41], "600 K": [-13, -54, -120, -78], "900 K": [-26, -41, -122, -103]}}, "conductivity_over_relaxation_time_1e18_per_ohm_m_s": {"300 K": [0.55, 1.1, 7.2, 49], "600 K": [2.2, 2.4, 6.8, 49], "900 K": [4.5, 4.6, 7.4, 48]}, "conductivity_over_relaxation_time_by_axis_1e18_per_ohm_m_s": {"best conducting": {"300 K": [0.92, 2.2, 16, 120], "600 K": [3.7, 4.3, 15, 120], "900 K": [7.7, 8.1, 16, 120]}, "second": {"300 K": [0.51, 0.72, 3.8, 17], "600 K": [2.3, 2.1, 3.4, 18], "900 K": [4.5, 4.3, 4.1, 19]}, "third": {"300 K": [0.21, 0.36, 2.0, 8.4], "600 K": [0.72, 0.74, 1.7, 9.1], "900 K": [1.2, 1.2, 1.8, 9.7]}}, "undoped_seebeck_coefficient_microvolt_per_K": {"300 K": -28, "600 K": -34, "900 K": -47}, "undoped_seebeck_coefficient_with_scattering_by_density_of_states_microvolt_per_K": {"300 K": 65, "600 K": 41, "900 K": 19}, "undoped_seebeck_coefficient_by_axis_microvolt_per_K": {"best conducting": {"300 K": -120, "600 K": -128, "900 K": -144}, "second": {"300 K": 102, "600 K": 108, "900 K": 109}, "third": {"300 K": 17, "600 K": -9, "900 K": -24}}, "undoped_conductivity_over_relaxation_time_1e18_per_ohm_m_s": {"300 K": 0.54, "600 K": 2.2, "900 K": 4.5}, "undoped_conductivity_over_relaxation_time_by_axis_1e18_per_ohm_m_s": {"best conducting": {"300 K": 0.86, "600 K": 3.7, "900 K": 7.6}, "second": {"300 K": 0.53, "600 K": 2.3, "900 K": 4.5}, "third": {"300 K": 0.21, "600 K": 0.72, "900 K": 1.2}}, "undoped_carriers_of_each_sign_per_cm3": {"300 K": 2.6e+18, "600 K": 1.5e+19, "900 K": 3.7e+19}, "fermi_level_above_the_conduction_band_bottom_eV": {"300 K": [-0.03, 0.0, 0.1, 0.41], "600 K": [-0.05, -0.03, 0.07, 0.4], "900 K": [-0.06, -0.05, 0.04, 0.39]}, "conductivity_mass_in_electron_masses": {"300 K": [0.28, 0.29, 0.39, 0.58], "600 K": [0.38, 0.38, 0.43, 0.58], "900 K": [0.44, 0.45, 0.47, 0.58]}, "seebeck_mass_in_electron_masses": {"300 K": [0.62, 0.63, 0.72, 0.94], "600 K": [0.69, 0.7, 0.73, 0.94], "900 K": [0.74, 0.74, 0.76, 0.94]}, "highest_power_factor_over_relaxation_time_1e10_W_per_m_K2_s": {"300 K": 6.6, "600 K": 16, "900 K": 32}, "doping_at_that_power_factor_per_cm3": {"300 K": 4e+19, "600 K": 2e+20, "900 K": 1e+21}, "seebeck_coefficient_at_that_power_factor_microvolt_per_K": {"300 K": -133, "600 K": -123, "900 K": -81}, "with_a_coefficient_of_at_least_100_microvolt_per_K": {"highest_power_factor_over_relaxation_time_1e10_W_per_m_K2_s": {"900 K": 30}, "doping_at_that_power_factor_per_cm3": {"900 K": 6e+20}, "seebeck_coefficient_at_that_power_factor_microvolt_per_K": {"900 K": -101}}, "gap_of_these_bands_eV": 0.05}, "ground_state": {"method": "r²SCAN+rVV10", "program": "dft", "energy_above_hull_meV_per_atom": 15, "magnetic_order": "none"}, "notes_on_the_results": {"notes": ["The undoped crystal's own electrons and holes change the coefficient by 10 μV/K or more up to 10¹⁹ per cm³ at 300 K, up to 10²⁰ at 600 K and up to 10²⁰ at 900 K, and the second set's often at heavier doping and lower temperature too. Those values hang on the gap, and on giving electrons and holes the same relaxation time. r²SCAN usually makes a gap too narrow. HSE06 gives these bands a gap of 0.12 eV.", "The bands have a gap of 0.05 eV, against a gap of 0.46 eV without spin–orbit coupling. A narrow gap or an overlap can change much with the method, and these results with it.", "Within 0.3 eV of their bottom, the conduction bands have minima at a point near k = (0.92, 0, −0.82) (2 valleys). Here k is in the reciprocal axes of the conventional cell. Valleys with a barrier of under 15 meV between them count as one. Where two bands cross, the interpolation can make the crossing look like a valley.", "The sums count the calculated bands' states within 1.2 eV of the band edges, with BoltzTraP2's limit on the Fermi function's argument (fd._FD_XMAX) set to 60. For the second set, our script finds the mean squared velocity at each energy in bins of 0.005 meV, on up to eight randomly shifted k-meshes.", "BoltzTraP2 interpolated the bands from 963 k-points that symmetry leaves distinct, and misses further points near the edges by about 1 meV. The crystal's lattice planes lie up to 11.7 Å apart, so each k-point near a band edge was put on a line of 12 across the zone, at right angles to those planes. As a check, the sums were repeated with lines of half as many, and with a Fourier series that is smoother from one line to the next, and on a coarser mesh of the interpolated bands, each time with other random shifts. That changes the given tables of Seebeck coefficients and conductivities by 5% or less, with a coefficient's size taken as at least 86 μV/K and at most 500.", "The undoped values hang on the gap, and the coefficient above all on the assumption that electrons and holes have the same relaxation time. At 300, 600 and 900 K the two sets disagree even in its sign, so the bands alone don't settle it.", "The highest power factor is sought among the dopings of 10¹⁷ to 10²¹ per cm³ that give the coefficient the carriers' own sign, and leave the Fermi level within 0.5 eV of the gap. At 900 K it is still rising at one of those limits. At 900 K its coefficient is under 100 μV/K in size, so the carriers' own conduction of heat would leave a poor thermoelectric."]}, "run_times": {"this_property": ["r²SCAN single point, 2 runs (10 atoms): 8 s (36 k-points) and 12 s (180 k-points) on 4 vCPUs (Intel Xeon).", "r²SCAN single point with band energies, 2 runs (10 atoms, 108 k-points): 22 s (bands at 145 k-points) and 22 s (bands at 39 k-points) on 4 vCPUs.", "r²SCAN+SOC single point with band energies, 6 runs (10 atoms, 100 k-points): from 16 s (bands at 53 k-points) to 54 s (bands at 231 k-points) on 16 vCPUs, summing to 4.0 min.", "BoltzTraP2, band interpolation and Boltzmann transport, 4 runs (10 atoms, 7 bands): from 29 s to 86 s (both of those: 963 irreducible k-points) on 4 vCPUs (AMD EPYC), summing to 3.8 min.", "BoltzTraP2, band interpolation and search for valleys (10 atoms, 7 bands, 474 irreducible k-points): 18 s on 4 vCPUs (AMD EPYC).", "Together these used 85 vCPU-minutes."]}}